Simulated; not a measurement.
{"formula": "Ca12Pd6Bi", "space_group": "Im-3", "property": "plasma frequency and Fermi velocity", "method": {"name": "r²SCAN", "program": "The DFT code and BoltzTraP2 26.3.1", "known_error": "In our tests on 28 metals, its plasma frequencies missed the measured ones by 13% in the median and were mostly too high, most of all in the magnets Fe and FeSn, at 1.7 and 2.6 times the measured."}, "notes": ["BoltzTraP2 interpolated the bands from 433 irreducible k-points. The sums over the Fermi surface are at 300 K, without spin–orbit coupling. The plasma frequency is Drude's, unscreened. All electrons are taken to have one mean free path λ, which isn't calculated. Correlations that make electrons heavier are left out."], "structure": {"cell": {"a": 10.298}, "sites": [["Ca", "24g", 0, 0.1821, 0.3069], ["Pd", "12e", 0.1288, 0, 0.5], ["Bi", "2a", 0, 0, 0]], "relaxed_in": "r²SCAN", "starting_structure": "a calculated one from the Alexandria database"}, "values": {"plasma_frequency_eV": 2.02, "rms_fermi_velocity_1e5_m_per_s": 2.9, "resistivity_times_mean_free_path_1e-16_ohm_m2": 39.4}, "ground_state": {"method": "r²SCAN", "program": "dft", "energy_above_hull_meV_per_atom": 82, "magnetic_order": "none"}, "notes_on_the_results": {"notes": ["On their own k-mesh, these sums have 0.53 states per eV and atom at the Fermi level."]}, "run_times": {"this_property": ["r²SCAN single point with band energies, 10 runs (19 atoms, 5×5×5 k-mesh): from 9 s (bands at 35 k-points) to 2.1 min (bands at 320 k-points) on 16 vCPUs, summing to 8.7 min.", "BoltzTraP2, band interpolation and Boltzmann transport, 5 runs (19 atoms): from 3 s (8 bands, 18 irreducible k-points) to 5 s (9 bands, 433 irreducible k-points) on 4 vCPUs (AMD EPYC), summing to 18 s.", "Together these used 2.3 vCPU-hours."]}}